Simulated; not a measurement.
{"material": "Au(001) on LiYF₄(112) (scheelite structure)", "family": "metal films on oxides and halides", "design": {"metal": "Au(001)", "substrate": "LiYF4(112)"}, "interface": "Au(001) on LiYF₄(112) (scheelite structure)", "metal_structure": "fcc", "model": "A clean film on a clean face, at 0 K. It is strained to a common cell with at least six of its atoms to a layer, and never to a smaller one or a multiple of that, even where the two lattices match, so it usually meets the face at many different sites. The work of adhesion is the work to part them, or twice the metal's surface energy if that is less. The contact angle follows from it by the Young–Dupré equation.", "method": "r²SCAN+rVV10 with PAW at 450 eV, in the DFT code. The learned potential PET-MAD searched for the face's reconstruction and the film's placing, and DFT relaxed the lowest that it found, with the ceramic's lower half held and the film's outer layers rigid. There is no dipole correction. Each material's crystal and surface energy, and an insulator's band edges, were calculated once beforehand, and aren't among this design's timed runs.", "check_against_measurements": {"summary": "The work of adhesion was compared with published wetting, mostly read at second hand (Harding 1970, Ogino 1973, Li 1992, Gladkikh 2015, and others). Nearly all is of liquid drops, whose works were divided by 0.78, the median ratio of the liquids' measured tensions to the calculated surface energies. On 46 pairs, changes were 0.73 J/m² off, against 0.84 for predicting none, but changes of substrate alone were no better than predicting none, and Fe, Co and Ni on silica came out about 1 J/m² too low. So the least change is supported only for a change of metal. A single contact angle, fitted to all pairs, does better, at 0.60. Pairs that reacted in the laboratory were left out, though some are allowed here, such as Ti on MgO. The angle was not scored, and the height and the barrier are unchecked. Three pairs that were found later, on Y₂O₃ and BaTiO₃, were missed by 0.4 to 0.6 J/m², and leave those figures nearly as they are. Only 16 of the listed crystals were compared, so the rest are unchecked, as are films of Sb, Bi and compounds.", "properties": {"work of adhesion": {"bar": "missed, with an error in a change of 0.73 J/m² where at most 0.45 was allowed, and 73% of signs right where 80% were needed", "least_change_taken_as_resolved": "0.8 J/m²"}}, "failed": {"a work of adhesion's change between two substrates": "an error in a change of 0.68 J/m², against a bar of 0.45 and 0.60 for predicting no change"}}, "work_of_adhesion_J_per_m2": 0.42, "work_to_part_J_per_m2": 0.42, "work_to_part_before_sides_relax_J_per_m2": 0.44, "work_to_part_by_PET_MAD_J_per_m2": 0.16, "given_back_as_sides_relax_J_per_m2": {"film": 0.0, "ceramic": 0.02}, "contact_angle_degrees": 134, "metal_surface_energy_J_per_m2": 1.39, "ceramic_surface_energy_mean_of_both_faces_J_per_m2": 0.75, "first_layer_above_highest_ceramic_atom_angstrom": 2.34, "first_layer_to_nearest_ceramic_atom": {"Au–F": {"least_angstrom": 2.72, "mean_angstrom": 3.01, "film_atoms": 17, "film_atoms_near_the_least": 12, "near_means_within_angstrom": 0.35}, "Au–Li": {"least_angstrom": 3.58, "mean_angstrom": 4.02, "film_atoms": 17, "film_atoms_near_the_least": 10, "near_means_within_angstrom": 0.35}, "Au–Y": {"least_angstrom": 3.53, "mean_angstrom": 4.04, "film_atoms": 17, "film_atoms_near_the_least": 6, "near_means_within_angstrom": 0.35}}, "in_the_top_angstrom_of_a_cell_of_the_bare_face": "4 F", "area_angstrom2": 140.8, "film_principal_strains": [0.0226, -0.0367], "angle_as_laid_between_film_shortest_in_plane_bond_and_face_shortest_repeat_degrees": 25.7, "k_mesh": [4, 1, 1], "electron_barrier_with_HSE06_edges_eV": 4.77, "ceramic_HSE06_gap_on_its_mesh_eV": 10.41, "barrier_range_over_the_middle_atoms_eV": 0.52, "barrier_definition": "The bulk's HSE06 conduction edge, lined up on the electrostatic potential at the slab's middle atoms, less the slab's r²SCAN+rVV10 Fermi level. The range is the span of those atoms' line-ups. That span is between single sites of a thin, relaxed slab, and isn't the mean's error. In 173 test designs the innermost atoms alone moved the mean by at most about 0.25 eV.", "bulk_HSE06_and_r2SCAN_edges_seconds_on_16_CPUs": 134, "crystals": ["LiYF₄ is indexed in I41/a, with a = 5.135 Å, c = 10.692 Å, as DFT relaxed it. It started from the Crystallography Open Database's entry 2001129, which PET-MAD relaxed first."], "structure_relaxed_by_PET_MAD": {"cell_angstrom": [[0.0, 6.462, 0.0], [-21.784, 0.0, 0.0], [0.0, 0.0, 27.966]], "elements": ["F", "F", "F", "F", "F", "F", "F", "F", "F", "F", "F", "F", "Li", "Li", "Li", "Li", "Li", "Li", "Y", "Y", "Y", "Y", "Y", "Y", "F", "F", "F", "F", "F", "F", "F", "F", "F", "F", "F", "F", "F", "F", "F", "F", "F", "F", "F", "F", "F", "F", "F", "F", "Li", "Li", "Li", "Li", "Li", "Li", "Y", "Y", "Y", "Y", "Y", "Y", "F", "F", "F", "F", "F", "F", "F", "F", "F", "F", "F", "F", "F", "F", "F", "F", "F", "F", "F", "F", "F", "F", "F", "F", "Li", "Li", "Li", "Li", "Li", "Li", "Y", "Y", "Y", "Y", "Y", "Y", "F", "F", "F", "F", "F", "F", "F", "F", "F", "F", "F", "F", "Au", "Au", "Au", "Au", "Au", "Au", "Au", "Au", "Au", "Au", "Au", "Au", "Au", "Au", "Au", "Au", "Au", "Au", "Au", "Au", "Au", "Au", "Au", "Au", "Au", "Au", "Au", "Au", "Au", "Au", "Au", "Au", "Au", "Au", "Au", "Au", "Au", "Au", "Au", "Au", "Au", "Au", "Au", "Au", "Au", "Au", "Au", "Au", "Au", "Au", "Au", "Au", "Au", "Au", "Au", "Au", "Au", "Au", "Au", "Au", "Au", "Au", "Au", "Au", "Au", "Au", "Au", "Au"], "positions_angstrom": [[-1.198, 0.809, 5.5], [-8.459, 0.809, 5.5], [-15.721, 0.809, 5.5], [-5.635, 1.029, 5.938], [-12.896, 1.029, 5.938], [-20.157, 1.029, 5.938], [-3.721, 5.167, 5.834], [-10.982, 5.167, 5.834], [-18.244, 5.167, 5.834], [-7.106, 4.51, 6.214], [-14.367, 4.51, 6.214], [-21.628, 4.51, 6.214], [-5.363, 5.692, 6.499], [-12.624, 5.692, 6.499], [-19.885, 5.692, 6.499], [-3.734, 2.269, 6.659], [-10.995, 2.269, 6.659], [-18.256, 2.269, 6.659], [-1.832, 5.529, 6.69], [-9.093, 5.529, 6.69], [-16.354, 5.529, 6.69], [-21.757, 2.245, 6.705], [-7.234, 2.245, 6.705], [-14.495, 2.245, 6.705], [-2.033, 3.228, 6.669], [-9.295, 3.228, 6.669], [-16.556, 3.228, 6.669], [-5.236, 2.961, 7.533], [-12.498, 2.961, 7.533], [-19.759, 2.961, 7.533], [-3.098, 0.779, 7.56], [-10.359, 0.779, 7.56], [-17.621, 0.779, 7.56], [-0.351, 0.409, 7.892], [-7.612, 0.409, 7.892], [-14.873, 0.409, 7.892], [-5.026, 5.452, 8.483], [-12.287, 5.452, 8.483], [-19.549, 5.452, 8.483], [-2.23, 5.169, 8.842], [-9.491, 5.169, 8.842], [-16.752, 5.169, 8.842], [-0.229, 3.07, 8.804], [-7.491, 3.07, 8.804], [-14.752, 3.07, 8.804], [-3.422, 2.619, 9.544], [-10.683, 2.619, 9.544], [-17.945, 2.619, 9.544], [-1.815, 3.574, 9.684], [-9.077, 3.574, 9.684], [-16.338, 3.574, 9.684], [0.0, 0.343, 9.683], [-7.261, 0.343, 9.683], [-14.523, 0.343, 9.683], [-5.446, 3.574, 9.684], [-12.707, 3.574, 9.684], [-19.969, 3.574, 9.684], [-3.631, 0.343, 9.683], [-10.892, 0.343, 9.683], [-18.153, 0.343, 9.683], [-5.656, 1.306, 9.818], [-12.916, 1.306, 9.822], [-20.179, 1.306, 9.819], [-1.599, 0.817, 10.605], [-8.856, 0.816, 10.612], [-16.115, 0.822, 10.603], [-6.852, 5.204, 10.537], [-14.104, 5.208, 10.533], [-21.375, 5.204, 10.542], [-4.054, 4.926, 10.894], [-11.306, 4.931, 10.889], [-18.572, 4.928, 10.888], [-1.472, 3.453, 11.515], [-8.721, 3.444, 11.516], [-15.975, 3.458, 11.51], [-5.964, 3.132, 11.833], [-13.206, 3.148, 11.832], [-20.485, 3.136, 11.838], [-3.87, 0.958, 11.863], [-11.121, 0.968, 11.87], [-18.377, 0.976, 11.866], [-7.066, 0.655, 12.749], [-14.312, 0.665, 12.722], [-21.599, 0.659, 12.731], [-5.381, 1.609, 12.735], [-12.641, 1.624, 12.722], [-19.905, 1.603, 12.723], [-3.681, 4.69, 12.826], [-10.943, 4.71, 12.802], [-18.207, 4.699, 12.802], [-1.883, 1.609, 12.717], [-9.137, 1.607, 12.728], [-16.382, 1.619, 12.722], [-21.77, 4.833, 12.682], [-7.249, 4.826, 12.669], [-14.499, 4.843, 12.672], [-2.015, 5.785, 13.096], [-9.269, 5.779, 13.071], [-16.52, 5.794, 13.073], [-5.325, 5.22, 13.537], [-12.572, 5.235, 13.541], [-19.841, 5.237, 13.52], [-3.458, 2.902, 13.487], [-10.7, 2.931, 13.478], [-17.938, 2.93, 13.49], [-0.61, 3.074, 13.881], [-7.851, 3.072, 13.892], [-15.076, 3.077, 13.869], [-7.027, 8.092, 16.216], [-5.724, 5.496, 16.173], [-4.484, 9.287, 16.192], [-9.626, 7.09, 16.122], [-8.361, 10.956, 16.242], [-13.46, 8.524, 16.214], [-12.16, 5.914, 16.174], [-10.904, 9.702, 16.189], [-16.029, 7.406, 16.142], [-14.744, 4.814, 16.234], [-19.851, 8.896, 16.209], [-18.564, 6.281, 16.175], [-17.299, 10.067, 16.213], [-22.389, 7.713, 16.185], [-21.115, 5.113, 16.215], [-24.967, 6.696, 16.128], [-23.723, 10.509, 16.238], [-6.405, 10.067, 18.257], [-5.105, 7.398, 18.29], [-3.847, 4.752, 18.285], [-8.963, 8.945, 18.266], [-7.688, 6.28, 18.318], [-12.815, 10.451, 18.278], [-11.522, 7.791, 18.285], [-10.269, 5.142, 18.29], [-15.372, 9.307, 18.279], [-14.095, 6.654, 18.314], [-19.217, 10.821, 18.293], [-17.923, 8.159, 18.297], [-16.666, 5.507, 18.297], [-21.78, 9.675, 18.273], [-20.487, 7.019, 18.312], [-24.331, 8.546, 18.278], [-23.064, 5.894, 18.306], [-7.042, 8.167, 20.416], [-5.76, 5.506, 20.416], [-4.479, 9.307, 20.416], [-9.605, 7.026, 20.416], [-8.323, 10.828, 20.416], [-13.449, 8.547, 20.416], [-12.167, 5.886, 20.416], [-10.886, 9.687, 20.416], [-16.012, 7.406, 20.416], [-14.73, 4.746, 20.416], [-19.856, 8.927, 20.416], [-18.574, 6.266, 20.416], [-17.293, 10.068, 20.416], [-22.419, 7.787, 20.416], [-21.137, 5.126, 20.416], [-24.982, 6.646, 20.416], [-23.7, 10.448, 20.416], [-6.401, 10.068, 22.466], [-5.12, 7.407, 22.466], [-3.838, 4.746, 22.466], [-8.964, 8.927, 22.466], [-7.682, 6.266, 22.466], [-12.808, 10.448, 22.466], [-11.527, 7.787, 22.466], [-10.245, 5.126, 22.466], [-15.371, 9.307, 22.466], [-14.09, 6.646, 22.466], [-19.215, 10.828, 22.466], [-17.934, 8.167, 22.466], [-16.652, 5.506, 22.466], [-21.778, 9.687, 22.466], [-20.497, 7.026, 22.466], [-24.341, 8.547, 22.466], [-23.059, 5.886, 22.466]]}, "structure_relaxed_by_DFT": {"cell_angstrom": [[0.0, 6.462, 0.0], [-21.784, 0.0, 0.0], [0.0, 0.0, 27.966]], "elements": ["F", "F", "F", "F", "F", "F", "F", "F", "F", "F", "F", "F", "Li", "Li", "Li", "Li", "Li", "Li", "Y", "Y", "Y", "Y", "Y", "Y", "F", "F", "F", "F", "F", "F", "F", "F", "F", "F", "F", "F", "F", "F", "F", "F", "F", "F", "F", "F", "F", "F", "F", "F", "Li", "Li", "Li", "Li", "Li", "Li", "Y", "Y", "Y", "Y", "Y", "Y", "F", "F", "F", "F", "F", "F", "F", "F", "F", "F", "F", "F", "F", "F", "F", "F", "F", "F", "F", "F", "F", "F", "F", "F", "Li", "Li", "Li", "Li", "Li", "Li", "Y", "Y", "Y", "Y", "Y", "Y", "F", "F", "F", "F", "F", "F", "F", "F", "F", "F", "F", "F", "Au", "Au", "Au", "Au", "Au", "Au", "Au", "Au", "Au", "Au", "Au", "Au", "Au", "Au", "Au", "Au", "Au", "Au", "Au", "Au", "Au", "Au", "Au", "Au", "Au", "Au", "Au", "Au", "Au", "Au", "Au", "Au", "Au", "Au", "Au", "Au", "Au", "Au", "Au", "Au", "Au", "Au", "Au", "Au", "Au", "Au", "Au", "Au", "Au", "Au", "Au", "Au", "Au", "Au", "Au", "Au", "Au", "Au", "Au", "Au", "Au", "Au", "Au", "Au", "Au", "Au", "Au", "Au"], "positions_angstrom": [[-1.198, 0.809, 5.5], [-8.459, 0.809, 5.5], [-15.721, 0.809, 5.5], [-5.635, 1.029, 5.938], [-12.896, 1.029, 5.938], [-20.157, 1.029, 5.938], [-3.721, 5.167, 5.834], [-10.982, 5.167, 5.834], [-18.244, 5.167, 5.834], [-7.106, 4.51, 6.214], [-14.367, 4.51, 6.214], [-21.628, 4.51, 6.214], [-5.363, 5.692, 6.499], [-12.624, 5.692, 6.499], [-19.885, 5.692, 6.499], [-3.734, 2.269, 6.659], [-10.995, 2.269, 6.659], [-18.256, 2.269, 6.659], [-1.832, 5.529, 6.69], [-9.093, 5.529, 6.69], [-16.354, 5.529, 6.69], [-21.757, 2.245, 6.705], [-7.234, 2.245, 6.705], [-14.495, 2.245, 6.705], [-2.033, 3.228, 6.669], [-9.295, 3.228, 6.669], [-16.556, 3.228, 6.669], [-5.236, 2.961, 7.533], [-12.498, 2.961, 7.533], [-19.759, 2.961, 7.533], [-3.098, 0.779, 7.56], [-10.359, 0.779, 7.56], [-17.621, 0.779, 7.56], [-0.351, 0.409, 7.892], [-7.612, 0.409, 7.892], [-14.873, 0.409, 7.892], [-5.026, 5.452, 8.483], [-12.287, 5.452, 8.483], [-19.549, 5.452, 8.483], [-2.23, 5.169, 8.842], [-9.491, 5.169, 8.842], [-16.752, 5.169, 8.842], [-0.229, 3.07, 8.804], [-7.491, 3.07, 8.804], [-14.752, 3.07, 8.804], [-3.422, 2.619, 9.544], [-10.683, 2.619, 9.544], [-17.945, 2.619, 9.544], [-1.815, 3.574, 9.684], [-9.077, 3.574, 9.684], [-16.338, 3.574, 9.684], [0.0, 0.343, 9.683], [-7.261, 0.343, 9.683], [-14.523, 0.343, 9.683], [-5.446, 3.574, 9.684], [-12.707, 3.574, 9.684], [-19.969, 3.574, 9.684], [-3.631, 0.343, 9.683], [-10.892, 0.343, 9.683], [-18.153, 0.343, 9.683], [-5.655, 1.308, 9.791], [-12.915, 1.307, 9.796], [-20.178, 1.306, 9.8], [-1.604, 0.82, 10.588], [-8.859, 0.82, 10.594], [-16.123, 0.822, 10.585], [-6.854, 5.205, 10.524], [-14.106, 5.206, 10.526], [-21.38, 5.199, 10.529], [-4.054, 4.93, 10.882], [-11.306, 4.936, 10.878], [-18.574, 4.934, 10.878], [-1.47, 3.45, 11.493], [-8.716, 3.452, 11.493], [-15.96, 3.454, 11.487], [-5.965, 3.138, 11.812], [-13.199, 3.146, 11.817], [-20.488, 3.13, 11.818], [-3.876, 0.966, 11.845], [-11.123, 0.986, 11.851], [-18.383, 0.995, 11.852], [-7.059, 0.669, 12.719], [-14.315, 0.668, 12.691], [-21.608, 0.662, 12.694], [-5.364, 1.65, 12.763], [-12.645, 1.628, 12.742], [-19.931, 1.591, 12.718], [-3.686, 4.696, 12.826], [-10.942, 4.712, 12.809], [-18.201, 4.715, 12.818], [-1.886, 1.617, 12.709], [-9.13, 1.623, 12.717], [-16.379, 1.629, 12.715], [-21.775, 4.831, 12.678], [-7.248, 4.841, 12.666], [-14.498, 4.842, 12.675], [-2.016, 5.794, 13.067], [-9.265, 5.799, 13.051], [-16.519, 5.803, 13.05], [-5.33, 5.215, 13.514], [-12.571, 5.248, 13.504], [-19.85, 5.248, 13.475], [-3.468, 2.908, 13.451], [-10.682, 2.946, 13.462], [-17.903, 2.965, 13.473], [-0.608, 3.071, 13.849], [-7.832, 3.078, 13.852], [-15.061, 3.071, 13.844], [-7.024, 8.106, 16.209], [-5.758, 5.496, 16.187], [-4.472, 9.276, 16.189], [-9.604, 7.04, 16.148], [-8.358, 10.892, 16.23], [-13.454, 8.508, 16.206], [-12.169, 5.893, 16.172], [-10.892, 9.663, 16.183], [-16.024, 7.394, 16.153], [-14.758, 4.797, 16.226], [-19.87, 8.903, 16.2], [-18.577, 6.289, 16.172], [-17.309, 10.069, 16.192], [-22.416, 7.725, 16.188], [-21.139, 5.132, 16.202], [-24.979, 6.658, 16.164], [-23.717, 10.486, 16.225], [-6.407, 10.054, 18.221], [-5.11, 7.396, 18.248], [-3.854, 4.743, 18.233], [-8.963, 8.927, 18.232], [-7.688, 6.262, 18.265], [-12.816, 10.44, 18.219], [-11.52, 7.777, 18.239], [-10.271, 5.121, 18.235], [-15.375, 9.302, 18.229], [-14.093, 6.646, 18.265], [-19.224, 10.827, 18.229], [-17.928, 8.168, 18.242], [-16.674, 5.502, 18.25], [-21.78, 9.674, 18.231], [-20.49, 7.021, 18.258], [-24.333, 8.548, 18.239], [-23.068, 5.883, 18.268], [-7.043, 8.164, 20.308], [-5.762, 5.503, 20.308], [-4.48, 9.304, 20.308], [-9.606, 7.023, 20.308], [-8.324, 10.825, 20.308], [-13.45, 8.544, 20.308], [-12.169, 5.883, 20.308], [-10.887, 9.684, 20.308], [-16.013, 7.403, 20.308], [-14.732, 4.742, 20.308], [-19.857, 8.924, 20.308], [-18.576, 6.263, 20.308], [-17.294, 10.064, 20.308], [-22.42, 7.784, 20.308], [-21.138, 5.123, 20.308], [-24.983, 6.643, 20.308], [-23.701, 10.444, 20.308], [-6.402, 10.064, 22.358], [-5.121, 7.404, 22.358], [-3.84, 4.743, 22.358], [-8.965, 8.924, 22.358], [-7.684, 6.263, 22.358], [-12.809, 10.445, 22.358], [-11.528, 7.784, 22.358], [-10.246, 5.123, 22.358], [-15.372, 9.304, 22.358], [-14.091, 6.643, 22.358], [-19.216, 10.825, 22.358], [-17.935, 8.164, 22.358], [-16.654, 5.503, 22.358], [-21.779, 9.684, 22.358], [-20.498, 7.023, 22.358], [-24.342, 8.544, 22.358], [-23.061, 5.883, 22.358]]}, "run_times": ["search of a film's placings with PET-MAD (176 atoms): 148 s on 16 vCPUs (AMD EPYC).", "r²SCAN+rVV10 relaxation of a slab, 5 runs (68 to 176 atoms): 68 to 343 s each on 16 vCPUs (AMD EPYC, Intel Xeon).", "r²SCAN+rVV10 levels of a slab (176 atoms): 90 s on 16 vCPUs (AMD EPYC)."]}